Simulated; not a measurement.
{"formula": "KLiPuO3", "space_group": "P2_1/m", "property": "magnetic ground state among collinear orders", "method": {"name": "r²SCAN", "program": "dft", "known_error": "On compounds of Ce, Yb and the actinides in our tests, it told rightly whether a magnet has a net moment or is an antiferromagnet in 29 of 41, and gave moments to 30 of 43 that have no magnetic order."}, "notes": ["The moments are spins alone, and a site's is that within a sphere whose radius is about 0.4 of its atom's shortest bond.", "A label such as O1 counts that element's sites, in the structure's order.", "The values with spin–orbit coupling rest on a further run, with no atom moved and the spins started along c. All the others leave it out. A small change in an actinide's spin doesn't show that the coupling matters little.", "A partly filled 5f shell has several states in r²SCAN, and a calculation can end in one that is up to 0.1 eV per atom above the lowest, with another gap and another ranking of the magnetic orders.", "The moments on plutonium are the spins alone, without the orbital moment, which opposes the spin and is usually as large or larger. The real moments on plutonium, and their order, may be quite different, or they may vanish.", "r²SCAN puts the filled 5f levels of plutonium too high and the empty ones too low, so the real gap may be much wider than r²SCAN's, as it was by 1.5 to 2 eV in our tests of three dioxides.", "With spin–orbit coupling a gap in r²SCAN is usually too narrow, so it needn't be nearer the real one than the gap without."], "caution": "Some of these results are doubtful; see the notes after them.", "values": {"magnetic_order": "ferromagnetic", "kind_of_order_is_decided_in_this_method": false, "net_moment_μB_per_formula_unit": 4.0, "magnetisation_T": 0.49, "site_moments_μB": {"Pu": 3.5, "O1": -0.05, "O2": -0.04, "O3": -0.06}, "with_spin_orbit": {"sizes_of_spin_moments_μB": {"Pu": 3.33}, "net_spin_moment_μB_per_formula_unit": 3.85}, "without_it_on_the_same_k_points": {"sizes_of_spin_moments_μB": {"Pu": 3.5}, "net_spin_moment_μB_per_formula_unit": 4.0}, "list_of_orders": [{"order": "parallel spins", "energy_meV_per_magnetic_atom": 0}, {"order": "spins opposed in none of the Pu–Pu pairs at 3.54 Å, all at 6.23 Å, none at 6.26 Å and all at 7.44 Å", "energy_meV_per_magnetic_atom": 0.1}, {"order": "spins opposed in none of the Pu–Pu pairs at 3.54 Å, none at 6.23 Å, all at 6.26 Å and all at 7.44 Å", "energy_meV_per_magnetic_atom": 0.4}, {"order": "spins opposed in none of the Pu–Pu pairs at 3.54 Å, all at 6.23 Å, all at 6.26 Å and none at 7.44 Å", "energy_meV_per_magnetic_atom": 0.5}, {"order": "spins opposed in all of the Pu–Pu pairs at 3.54 Å, half at 6.23 Å, half at 6.26 Å and none at 7.44 Å", "energy_meV_per_magnetic_atom": 6.9}]}, "structure": {"cell": {"a": 7.444, "b": 3.537, "c": 7.53, "beta": 105.26}, "sites": [["K", "2e", 0.2517, 0.25, 0.2971], ["Li", "2e", 0.9067, 0.25, 0.4282], ["Pu", "2e", 0.3377, 0.25, 0.823], ["O", "2e", 0.0515, 0.25, 0.6748], ["O", "2e", 0.6399, 0.25, 0.3502], ["O", "2e", 0.6459, 0.25, 0.9698]], "relaxed_in": "r²SCAN", "starting_structure": "a calculated one from the Alexandria database"}, "ground_state": {"method": "r²SCAN", "program": "dft", "energy_above_hull_meV_per_atom": 44}, "notes_on_the_results": {"notes": ["By their coarse meshes of k-points, the list's energies can be several meV off.", "The magnetic order is undecided, since the lowest states are too close to rank with confidence. One of them has opposed spins and no net moment, and the values are for another.", "This is the lowest state found from 11 collinear starts. The list's distances and energies, per Pu, are from rougher runs with fewer k-points, on the structure relaxed from parallel spins. With the full k-points, and relaxed only where that promised a gain, the best other state lies 0.1 meV per Pu higher. In the rougher runs, an opposed order at +2.2 meV per Pu has a gap in r²SCAN that is 0.41 eV wider than parallel spins'. The list leaves out further states, from +2.2 up."]}}